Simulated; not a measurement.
{"material": "amorphous Ta₉₀Ti₁₀ oxide", "family": "amorphous high-κ oxides", "design": {"base": "Ta", "second": "Ti", "second_percent": 10, "third": null, "third_percent": 0, "fourth": null, "fourth_percent": 0, "nitrogen": 0}, "nominal_atomic_percent": {"O": 71.01, "Ta": 26.09, "Ti": 2.9}, "method": "The learned potential PET-MAD-S 1.6 cooled 6 melts of about 100 atoms (starting temperature 3700 to 4500 K) at 81 to 99 K/ps, with its pressure corrected to DFT's, to 45% of their starting temperature, and then to 300 K in a few ps. r²SCAN+rVV10 then relaxed each glass's atoms and volume at 0 K. Springs kept the hot anions from pairing. So fast a quench leaves more disorder than a real glass has, and the composition may really crystallise or unmix. VASP then calculated the cells in r²SCAN+rVV10 at one k-point, without spin. A cell counts as relaxed if no force is over 0.15 eV/Å. A learned potential proposes how the ions follow a strain or a field, and directions in which it slides are pinned. That can leave one cell's modulus a fifth too high. The moduli are Voigt's averages, an upper bound. Neighbours are counted within 1.32 times the cation's usual distance to its three nearest anions, and their means are over the cations. The mean bond length averages each kind of bond's median. The formation energy is from the elements' crystals and molecules, whose runs had their own cutoff and k-meshes, with no correction. The electrons' responses are plain r²SCAN's. The spectrum is of independent electrons on a finer mesh, with the empty bands raised by HSE06's shift. Tauc's line is fitted where α is 30,000 to 200,000 per cm, and no gap is given where it ends well below the cells' lowest transitions. The index is at 633 nm, from ε∞ in a finite field, with that spectrum's dispersion.", "check_against_measurements": {"summary": "Against measurements on dense films and bulk glasses of oxides and oxynitrides, this method's mean error, and its root-mean-square error in a change, were: density 1% low and 5% (45 cases); Young's modulus 18% low and 21% (29 cases); index 1% high and 3% (34 cases); dielectric constant κ 3% low and 37% (76 cases); Tauc gap 13% low and 23% (31 cases, and 1 with no value). Over amorphous materials of all sorts, they were 1% high and 2% for 50 bond lengths, and 1% high and 13% for 53 coordination numbers. No formation energy or thermal conductivity was compared.", "properties": {"density": {"bar": "met", "least_change_taken_as_resolved": "12%"}, "Young's modulus": {"bar": "missed, with an error in a change of 21% (23% among films), against a bar of 11% and 64% for predicting no change", "least_change_taken_as_resolved": "26%"}, "refractive index": {"bar": "missed, with an error in a change of 4.1% among films, against a bar of 3.5% and 19% for predicting no change", "least_change_taken_as_resolved": "7%"}, "dielectric constant κ": {"bar": "missed, with an error in a change of 37% (45% among films), against a bar of 15% and 90% for predicting no change", "least_change_taken_as_resolved": "57%"}, "Tauc gap": {"bar": "missed, with an error in a change of 23%, against a bar of 9% and 39% for predicting no change", "least_change_taken_as_resolved": "26%"}, "mean bond length": {"bar": "missed, with an error in a change of 2.7% among films, against a bar of 2% and 22% for predicting no change", "least_change_taken_as_resolved": "4%"}, "mean coordination number": {"bar": "missed, with an error in a change of 13% (15% among films), against a bar of 10% and 69% for predicting no change", "least_change_taken_as_resolved": "17%"}}}, "density_g_per_cm3": {"mean": 7.161, "standard_error": 0.065, "cells": 6}, "youngs_modulus_gpa": {"mean": 93.741, "standard_error": 3.903, "cells": 6}, "refractive_index": {"mean": 2.13, "standard_error": 0.016, "cells": 4}, "static_dielectric_constant": {"mean": 19.635, "standard_error": 0.822, "cells": 4}, "tauc_gap_ev": {"mean": 4.556, "standard_error": 0.064, "cells": 4}, "mean_coordination": {"mean": 5.58, "standard_error": 0.035, "cells": 6}, "mean_bond_length_angstrom": {"mean": 1.952, "standard_error": 0.002, "cells": 6}, "formation_energy_ev_per_atom": {"mean": -3.043, "standard_error": 0.005, "cells": 6}, "reuss_lower_bound_on_youngs_modulus_gpa": 87.245, "neighbours": {"O": {"Ta": {"number": 2.056, "median_distance_angstrom": 1.958}, "Ti": {"number": 0.223, "median_distance_angstrom": 1.898}}, "Ta": {"O": {"number": 5.615, "median_distance_angstrom": 1.958}}, "Ti": {"O": {"number": 5.278, "median_distance_angstrom": 1.898}}}, "spectrum": {"note": "Near and below the gap it includes the defect states that so fast a quench leaves.", "photon_energy_ev": [3.6, 4.1, 4.6, 5.1, 5.6, 6.1, 6.6, 7.1, 7.6], "epsilon_2": [0.0, 0.0, 0.061, 0.927, 2.909, 4.817, 5.692, 5.606, 5.197]}, "notes_on_the_results": {"remarks": ["HSE06's highest filled and lowest empty levels at Γ, which may be a defect's, lie 4.64, 4.45, 4.78, 4.42 eV apart in the cells. It puts the six levels on each side of the gap 1.13 eV further apart, on average, than r²SCAN does.", "Tauc's line is fitted to the cells' mean r²SCAN spectrum of independent electrons, raised by that much, where α is 30,000 to 200,000 cm⁻¹. α first reaches 10,000 cm⁻¹ at 4.70 eV and 100,000 cm⁻¹ at 5.15 eV.", "The cells' own indices are 2.147, 2.087, 2.121, 2.162, and those cells' mean density is 7.218 g/cm³."]}, "run_times": ["melt and quench on the learned potential PET-MAD-S 1.6 (with VASP's single points, to correct its pressure), 6 runs (100 atoms): 4,305 to 9,550 s each on 4 vCPUs (AMD EPYC, Intel Xeon).", "r²SCAN+rVV10 relaxation in VASP, 6 runs (100 atoms): 669 to 3,731 s each on 16 vCPUs (AMD EPYC, Intel Xeon).", "r²SCAN response to a field in VASP, 4 runs (100 atoms): 1,489 to 3,689 s each on 16 vCPUs (AMD EPYC, Intel Xeon).", "r²SCAN+rVV10 force constants in VASP, 4 runs (100 atoms): 542 to 1,099 s each on 16 vCPUs (AMD EPYC, Intel Xeon).", "r²SCAN+rVV10 elastic constants in VASP, 6 runs (100 atoms): 961 to 2,087 s each on 16 vCPUs (AMD EPYC, Intel Xeon).", "HSE06 levels in VASP, 4 runs (100 atoms): 225 to 354 s each on 16 vCPUs (AMD EPYC, Intel Xeon).", "r²SCAN optical spectrum in VASP, 4 runs (100 atoms): 628 to 964 s each on 16 vCPUs (AMD EPYC, Intel Xeon)."]}